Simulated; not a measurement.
{"material": "amorphous SiO₂/largely crystalline HfO₂ with an oxide layer of 50% Ag and 50% Sr, at 10.9×10¹⁴ cations/cm²", "family": "thinner and thicker dipole layers between amorphous silica and largely crystalline hafnia", "design": {"dopant": "Ag", "codopant": "Sr", "share": 50, "cations": 12}, "added_cations_1e14_per_cm2": {"Ag": 5.44, "Sr": 5.44}, "method": "Learned potentials made this structure. NEP89 quenched the two films, and PET-MAD relaxed them, and then, with every mass set to 25 u, melted the middle of the stack at 5000 K, held it at 3200 K for 4.5 ps, cooled it to 1400 K in 9 ps and then to 100 K, and relaxed it. r²SCAN at 500 eV (PAW, Γ point, dipole correction) then relaxed it for up to 12 steps, towards 0.12 eV/Å. Atoms tagged 0 stayed where the potentials put them, and those tagged 2 moved as one body. The undoped stacks' and crystalline oxides' values were calculated beforehand in the DFT code, with the same PAW files. A threshold shift is the vacuum step of a blank, which is the same stack with a layer of HfO₂, less this stack's. The blank's layer has as many cations as this one. What HSE06 adds to the blank is taken from a blank with eight. No cell was tested for whether bonds still join the silica to the hafnia.", "check_against_measurements": "At this dose the method failed its check. With La, Al and Y, mean shifts from the blank were 0.37 V off, where predicting no shift gives 0.29, though the three came out in the measured order. From the stack with no layer, which wasn't the check's zero, they were 0.20 V off. The measured values were interpolated or scaled from other doses, and the other elements and quantities are unchecked at this one. No measured shift was compared for Ag. Measured with Sr alone, in other stacks: the most negative of five caps of unknown dose (Kirsch et al., Applied Physics Letters, 2008), whose shifts were 0.25 to 0.6 V in size (Sivasubramani et al., VLSI Symposium 2007).", "limits": "There is no silicon channel, gate metal or fixed charge, and the layer was put at the interface by hand. The potentials have no explicit long-range electrostatics. PET-MAD's energies favour large dipoles more than r²SCAN's do, so it probably exaggerates differences between layers. The slab's free faces can set its gap. The melt's height is fixed by an assumed volume for each oxide, which the added thickness mostly repeats.", "note": "This is one small glass. Its step scatters from glass to glass by 0.6 to 1.2 V, depending on the layer, so only the mean of many is a prediction. A state's shares are as the DFT code divides it among the atoms, and another division would give other shares.", "zero_of_the_shifts": "The blank only adds HfO₂ to HfO₂, which should shift nothing, yet its vacuum step lies 0.41 ± 0.05 V from that of the stack with no layer, for an unknown cause. So the zero of these shifts is unsure by about that much, and those from the blank were mostly more negative than the measured ones.", "threshold_shift_of_all_cells_V": {"mean": -1.502, "standard_error": 0.084, "cells": 121, "mean_from_the_stack_with_no_layer": -1.075}, "r2SCAN": {"vacuum_step_hafnia_less_silica_eV": -0.059, "slab_gap_eV": 2.336, "highest_filled_state_shares": {"O": 0.47, "Si": 0.01, "Hf": 0.02, "Sr": 0.01, "Ag": 0.5}, "lowest_empty_state_shares": {"O": 0.42, "Si": 0.03, "Hf": 0.01, "Sr": 0.08, "Ag": 0.46}, "threshold_shift_V": -1.394, "largest_force_left_eV_per_angstrom": 0.333, "dopants": {"Ag": {"effective_coordination_number": 3.17, "oxygen_bond_angstrom": 2.301, "share_of_its_oxygens_on_Si": 0.61, "share_of_its_oxygens_on_Hf": 0.5}, "Sr": {"effective_coordination_number": 4.84, "oxygen_bond_angstrom": 2.537, "share_of_its_oxygens_on_Si": 0.43, "share_of_its_oxygens_on_Hf": 0.67}}, "Si_O_Si_bridges": 42, "oxygens_on_one_Si": 12, "O_O_bonds": 0}, "structure_from_the_learned_potentials": {"cell_angstrom": [10.5, 10.5, 30.0], "elements": "O Si O Si O O Si Si O Si O Si O O O O Si O O O O Si Si O O O Si O O O O O Si O O O O Si O O O O Si O O Si Si Si O O O Si O O Si O O O O O O Si Si O O O O O Si Si Si Si O O O O O Hf O Hf O Hf O O O O Hf O O O Hf O O O Hf Hf O O O O O Hf O O O Hf O O O O O Hf Hf Hf Hf Hf Hf O O Hf O O O O Hf Hf O Hf O O Hf O Hf O O O O Hf Hf Hf O O O O Sr O Sr Sr Ag Ag Ag O O O Ag Sr Ag Sr Sr O Ag O O O O", "tags": "110001111000001110101000011001101010100010010100000011001001111111111100121211121111221212211211111221221222122112122122212212122222111122121211111111111111111111111", "positions_angstrom": [[10.095, 7.256, 11.965], [6.443, 2.23, 11.096], [5.775, 4.204, 5.53], [0.482, 7.724, 6.173], [7.397, 4.171, 7.54], [2.791, 3.73, 9.94], [4.281, 8.281, 11.686], [5.34, 4.672, 14.471], [5.034, 1.497, 11.141], [7.151, 4.893, 6.093], [1.87, 5.605, 8.408], [2.647, 4.184, 8.419], [4.549, 8.046, 6.431], [10.038, 4.964, 7.404], [6.927, 2.626, 9.621], [5.388, 8.157, 10.498], [6.2, 6.943, 9.81], [0.224, 9.252, 5.629], [7.675, 7.607, 9.606], [6.677, 8.81, 7.544], [4.3, 9.806, 12.286], [1.114, 0.074, 6.081], [10.056, 5.0, 5.773], [2.691, 8.866, 8.334], [0.391, 0.531, 7.449], [3.979, 4.289, 13.738], [3.684, 0.687, 11.583], [0.072, 7.45, 7.748], [1.223, 1.496, 5.3], [10.144, 5.77, 9.88], [9.146, 9.693, 11.741], [8.544, 4.627, 5.269], [2.286, 9.167, 9.858], [0.797, 4.043, 5.293], [2.718, 1.519, 12.509], [3.434, 2.932, 5.584], [7.195, 10.224, 9.983], [5.918, 7.465, 7.062], [4.088, 4.281, 7.683], [10.306, 6.548, 5.291], [5.109, 5.642, 15.762], [8.363, 1.619, 7.634], [0.286, 5.98, 8.429], [7.672, 1.376, 11.822], [2.669, 10.062, 6.135], [8.803, 6.702, 17.164], [9.507, 0.617, 8.257], [7.537, 9.067, 8.889], [5.611, 6.534, 8.354], [2.092, 7.518, 6.121], [8.942, 9.605, 8.362], [4.738, 3.371, 6.487], [6.426, 3.518, 12.045], [9.578, 1.065, 9.874], [7.131, 2.637, 8.024], [1.788, 3.089, 7.546], [6.179, 5.69, 10.798], [5.706, 2.26, 7.257], [6.842, 6.506, 6.125], [8.536, 5.139, 11.957], [2.925, 0.112, 10.238], [8.455, 0.326, 10.859], [6.935, 5.045, 12.065], [6.481, 5.546, 13.531], [0.852, 9.245, 13.054], [2.892, 8.008, 10.842], [4.337, 7.169, 12.794], [0.718, 9.112, 10.294], [0.022, 8.804, 11.752], [10.03, 5.69, 11.503], [1.808, 2.898, 5.909], [3.081, 8.616, 6.769], [3.91, 8.335, 20.363], [1.968, 9.123, 24.727], [5.232, 8.873, 17.728], [5.468, 9.121, 24.723], [2.017, 0.985, 16.91], [3.652, 9.999, 16.889], [1.443, 7.277, 19.68], [3.719, 2.723, 24.289], [3.783, 8.22, 15.83], [7.116, 1.707, 20.477], [2.004, 8.973, 17.655], [10.048, 7.654, 16.669], [3.721, 4.193, 22.898], [7.22, 4.192, 22.907], [5.659, 9.392, 19.591], [1.977, 6.68, 24.672], [2.047, 0.13, 21.106], [0.218, 4.196, 22.911], [7.218, 2.719, 24.294], [7.907, 3.371, 19.604], [5.441, 0.262, 21.134], [8.968, 6.679, 24.679], [0.269, 5.763, 20.207], [9.128, 3.484, 17.887], [5.267, 2.584, 19.962], [6.766, 7.748, 19.892], [3.911, 6.303, 18.505], [1.972, 3.872, 24.719], [7.222, 1.466, 22.708], [3.743, 1.518, 20.554], [3.726, 6.721, 22.713], [0.21, 1.47, 22.713], [9.009, 6.513, 18.818], [5.471, 5.31, 23.195], [0.216, 9.441, 22.913], [7.221, 6.719, 22.716], [5.42, 5.467, 21.005], [3.717, 9.441, 22.907], [8.966, 3.87, 24.727], [7.236, 5.784, 20.094], [5.503, 6.826, 17.298], [3.72, 7.972, 24.3], [3.676, 6.351, 20.484], [0.218, 7.974, 24.307], [8.968, 5.311, 23.203], [8.996, 5.39, 21.097], [5.469, 1.427, 24.659], [7.218, 7.971, 24.303], [3.717, 1.466, 22.707], [8.898, 0.664, 21.084], [7.22, 9.438, 22.909], [5.47, 6.677, 24.673], [1.632, 2.791, 17.805], [0.217, 2.723, 24.297], [3.792, 0.112, 19.013], [5.469, 0.055, 23.19], [0.22, 6.722, 22.721], [8.966, 9.122, 24.731], [1.967, 0.058, 23.196], [5.466, 3.869, 24.72], [2.14, 9.142, 19.598], [0.204, 9.874, 19.544], [10.197, 1.907, 18.754], [7.02, 0.313, 19.091], [1.966, 1.431, 24.664], [8.966, 0.059, 23.197], [0.273, 1.144, 20.504], [1.971, 5.312, 23.197], [6.478, 5.371, 18.31], [8.964, 1.428, 24.67], [0.533, 4.572, 18.682], [2.051, 5.241, 21.077], [2.969, 5.211, 11.816], [4.491, 0.82, 15.712], [10.316, 10.396, 17.215], [2.774, 2.383, 14.795], [5.694, 7.874, 14.529], [8.784, 8.794, 20.014], [1.157, 2.399, 10.8], [0.187, 3.07, 16.406], [2.049, 2.359, 19.855], [7.402, 7.4, 16.721], [2.582, 8.663, 14.188], [1.925, 6.53, 17.1], [10.424, 8.281, 14.73], [8.636, 3.619, 14.756], [5.59, 3.12, 17.406], [8.919, 5.18, 16.587], [5.861, 1.223, 14.097], [6.182, 3.381, 14.948], [0.612, 4.769, 12.195], [7.997, 2.457, 16.772], [3.13, 3.66, 16.99]]}, "structure_after_r2SCAN": {"cell_angstrom": [10.5, 10.5, 30.0], "elements": "O Si O Si O O Si Si O Si O Si O O O O Si O O O O Si Si O O O Si O O O O O Si O O O O Si O O O O Si O O Si Si Si O O O Si O O Si O O O O O O Si Si O O O O O Si Si Si Si O O O O O Hf O Hf O Hf O O O O Hf O O O Hf O O O Hf Hf O O O O O Hf O O O Hf O O O O O Hf Hf Hf Hf Hf Hf O O Hf O O O O Hf Hf O Hf O O Hf O Hf O O O O Hf Hf Hf O O O O Sr O Sr Sr Ag Ag Ag O O O Ag Sr Ag Sr Sr O Ag O O O O", "tags": "110001111000001110101000011001101010100010010100000011001001111111111100121211121111221212211211111221221222122112122122212212122222111122121211111111111111111111111", "positions_angstrom": [[10.054, 7.179, 12.002], [6.466, 2.179, 11.096], [5.775, 4.204, 5.53], [0.482, 7.724, 6.173], [7.397, 4.171, 7.54], [2.796, 3.705, 9.936], [4.205, 8.098, 11.666], [5.907, 4.725, 14.625], [5.104, 1.365, 11.061], [7.151, 4.893, 6.093], [1.87, 5.605, 8.408], [2.647, 4.184, 8.419], [4.549, 8.046, 6.431], [10.038, 4.964, 7.404], [6.942, 2.618, 9.621], [5.426, 7.999, 10.588], [6.26, 6.876, 9.804], [0.224, 9.252, 5.629], [7.702, 7.606, 9.576], [6.677, 8.81, 7.544], [4.271, 9.662, 12.211], [1.114, 0.074, 6.081], [10.056, 5.0, 5.773], [2.691, 8.866, 8.334], [0.391, 0.531, 7.449], [4.428, 4.243, 14.214], [3.754, 0.603, 11.576], [0.072, 7.45, 7.748], [1.223, 1.496, 5.3], [10.198, 5.73, 9.9], [9.117, 9.629, 11.717], [8.544, 4.627, 5.269], [2.249, 9.142, 9.857], [0.797, 4.043, 5.293], [2.95, 1.577, 12.539], [3.434, 2.932, 5.584], [7.191, 10.22, 9.977], [5.918, 7.465, 7.062], [4.088, 4.281, 7.683], [10.306, 6.548, 5.291], [5.786, 5.827, 15.833], [8.363, 1.619, 7.634], [0.286, 5.98, 8.429], [7.731, 1.379, 11.808], [2.669, 10.062, 6.135], [10.017, 6.177, 17.268], [9.507, 0.617, 8.257], [7.537, 9.067, 8.889], [5.611, 6.534, 8.354], [2.092, 7.518, 6.121], [8.942, 9.605, 8.362], [4.738, 3.371, 6.487], [6.348, 3.477, 12.042], [9.603, 1.04, 9.876], [7.131, 2.637, 8.024], [1.788, 3.089, 7.546], [6.421, 5.56, 10.678], [5.706, 2.26, 7.257], [6.842, 6.506, 6.125], [8.689, 4.885, 11.924], [2.837, 0.11, 10.287], [8.465, 0.296, 10.852], [7.08, 4.928, 12.0], [6.653, 5.634, 13.387], [0.797, 9.192, 13.046], [2.863, 7.959, 10.758], [4.158, 6.918, 12.704], [0.674, 9.042, 10.276], [-0.007, 8.74, 11.747], [10.132, 5.604, 11.524], [1.808, 2.898, 5.909], [3.081, 8.616, 6.769], [4.849, 7.704, 20.336], [2.839, 8.406, 24.679], [6.054, 8.288, 17.555], [6.339, 8.403, 24.675], [2.958, 0.537, 16.95], [4.592, 9.749, 16.835], [2.565, 6.565, 19.626], [4.59, 2.006, 24.241], [4.342, 8.854, 15.112], [7.971, 0.99, 20.477], [3.132, 8.358, 17.545], [11.261, 6.944, 16.529], [4.592, 3.476, 22.85], [8.092, 3.474, 22.859], [6.46, 8.796, 19.49], [2.848, 5.962, 24.623], [2.921, -0.564, 21.058], [1.089, 3.478, 22.862], [8.089, 2.001, 24.245], [8.771, 2.612, 19.62], [6.317, -0.42, 21.091], [9.839, 5.962, 24.63], [1.141, 5.195, 20.211], [9.894, 2.796, 17.858], [6.124, 1.919, 19.987], [7.488, 7.008, 19.585], [5.088, 5.62, 18.526], [2.843, 3.154, 24.671], [8.093, 0.749, 22.659], [4.579, 0.874, 20.559], [4.598, 6.004, 22.665], [1.082, 0.752, 22.664], [10.239, 6.202, 18.908], [6.342, 4.593, 23.147], [1.087, 8.724, 22.865], [8.092, 6.002, 22.668], [6.289, 4.756, 20.988], [4.588, 8.724, 22.858], [9.837, 3.153, 24.679], [8.079, 5.107, 20.181], [6.773, 6.357, 17.512], [4.591, 7.255, 24.252], [4.522, 5.725, 20.43], [1.089, 7.257, 24.258], [9.839, 4.594, 23.155], [9.857, 4.731, 21.053], [6.341, 0.71, 24.611], [8.09, 7.254, 24.255], [4.588, 0.749, 22.659], [9.779, -0.11, 21.021], [8.092, 8.721, 22.86], [6.341, 5.96, 24.624], [2.378, 2.306, 17.862], [1.088, 2.006, 24.249], [4.707, -0.497, 19.032], [6.34, -0.662, 23.142], [1.092, 6.004, 22.673], [9.837, 8.405, 24.683], [2.838, -0.659, 23.148], [6.337, 3.152, 24.672], [3.094, 8.478, 19.491], [1.199, 9.218, 19.362], [11.006, 1.187, 18.648], [7.889, -0.356, 19.035], [2.838, 0.714, 24.616], [9.838, -0.659, 23.148], [1.137, 0.425, 20.404], [2.842, 4.594, 23.149], [7.67, 4.684, 18.306], [9.836, 0.711, 24.622], [1.19, 3.815, 18.849], [2.934, 4.558, 21.037], [3.216, 4.7, 12.119], [5.541, 0.85, 16.128], [11.448, 9.65, 17.027], [3.686, 2.001, 14.935], [5.944, 7.784, 14.115], [9.562, 8.292, 19.827], [1.229, 2.237, 10.633], [0.987, 2.479, 16.396], [2.878, 1.68, 19.834], [8.626, 6.911, 16.844], [2.591, 9.012, 14.072], [3.312, 5.918, 16.821], [10.842, 7.477, 14.532], [9.538, 3.508, 14.763], [6.319, 2.726, 17.554], [9.965, 4.634, 16.782], [7.331, 1.216, 14.905], [6.987, 3.604, 15.021], [0.756, 4.763, 12.268], [8.692, 2.053, 16.542], [3.809, 3.347, 17.092]]}, "run_times": ["melt and quench of 2 cells with the learned potential PET-MAD, 64 runs (165 atoms): 2,866 to 7,043 s each on 4 vCPUs (AMD EPYC, Intel Xeon).", "r²SCAN relaxation, 124 runs (165 atoms): 115 to 1,288 s each on 16 vCPUs (AMD EPYC, Intel Xeon).", "HSE06 single point, 4 runs (165 atoms): 513 to 999 s each on 16 vCPUs (AMD EPYC, Intel Xeon)."]}